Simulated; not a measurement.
{"formula": "K2LiCdF6", "space_group": "Fm-3m", "property": "plasma frequency and Fermi velocity", "method": {"name": "r²SCAN", "program": "The DFT code and BoltzTraP2 26.3.1", "known_error": "In our tests on 28 metals, its plasma frequencies missed the measured ones by 13% in the median and were mostly too high, most of all in the magnets Fe and FeSn, at 1.7 and 2.6 times the measured."}, "notes": ["BoltzTraP2 interpolated the bands from 145 irreducible k-points. The sums over the Fermi surface are at 300 K, without spin–orbit coupling. The plasma frequency is Drude's, unscreened. All electrons are taken to have one mean free path λ, which isn't calculated. Correlations that make electrons heavier are left out.", "These are the figures of the magnetic order that is given, and can change much with that order.", "The remaining notes are on the crystal's structure and ground state.", "Without a U, r²SCAN can turn an insulating oxide or halide with moments into a metal.", "r²SCAN can give a metal moments that are too large, or that the real one lacks, and can choose the wrong order."], "caution": "The crystal's structure or ground state is in some doubt; see the notes after the results.", "values": {"plasma_frequency_eV": 1.07, "rms_fermi_velocity_1e5_m_per_s": 1.18, "resistivity_times_mean_free_path_1e-16_ohm_m2": 55.6, "spin_polarisation_of_current_percent": -100}, "structure": {"cell": {"a": 8.235}, "sites": [["K", "8c", 0.25, 0.25, 0.25], ["Li", "4a", 0, 0, 0], ["Cd", "4b", 0.5, 0.5, 0.5], ["F", "24e", 0.2427, 0, 0]], "relaxed_in": "r²SCAN", "starting_structure": "a calculated one from the Open Quantum Materials Database"}, "ground_state": {"method": "r²SCAN", "program": "dft", "energy_above_hull_meV_per_atom": 18, "magnetic_order": "ferromagnetic"}, "notes_on_the_results": {"notes": ["The mean plasma frequency is 0.00 eV for the majority spin and 1.07 eV for the minority spin, which add in squares. In these sums the two spins have 0.00 and 0.44 states per eV and atom. With one relaxation time, the current's spin polarisation is 100%, in favour of the minority spin.", "The remaining notes are on the crystal's structure and ground state.", "The Cd ions lie on a symmetry axis and, by a rough count from the net moment, may have their d level partly filled. Uniform strains that split it led to no clearly lower state, but no run started from a Jahn–Teller distortion that alternates from ion to ion. So r²SCAN could have missed a gap that needs such a distortion, or an order of the orbitals or charges."]}, "run_times": {"this_property": ["r²SCAN single point with band energies, 5 runs (10 atoms, 1,024 k-points, spin-polarised): from 10 s to 60 s (both of those: bands at 320 k-points) on 16 vCPUs, summing to 1.9 min.", "BoltzTraP2, band interpolation and Boltzmann transport, 3 runs (10 atoms, 4 bands): from 3 s (29 irreducible k-points) to 4 s (145 irreducible k-points) on 4 vCPUs (AMD EPYC), summing to 10 s.", "Together these used 31 vCPU-minutes."]}}